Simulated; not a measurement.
{"formula": "Ag2SnSe3", "space_group": "Imm2", "property": "point defect", "of": {"defect": "Sr on Ag's site"}, "method": {"name": "r²SCAN+rVV10 supercell at one k-point, searched from several starting structures in PBEsol, corrected for its size, and set against HSE06's band edges", "program": "VASP 6.6.1, with our DFT code for the band edges and the permittivity, and pydefect 0.10.1 for the correction", "known_error": "Twenty donors' levels were 0.15 eV from measured ones on average, but the seven deeper than 0.1 eV were 0.4 off and the worst 1.4; formation energies were 0.5 eV off for Schottky and Frenkel pairs, nearly all in halides, and a like calculation of neutral oxygen vacancies was 0.8 eV off; those tests had no host whose gap r²SCAN closes."}, "notes": ["Charges from +1 to −1 were calculated, in a supercell of 48 atoms whose images lie 10.4 Å apart. There, at one mean-value k-point, away from Γ, VASP relaxed ten defect structures with PBEsol, and then, with r²SCAN+rVV10, the best at each charge that the defect held. A relaxation stops, often at its first step in the second functional, once it is predicted to gain under 4 meV more in the first or 8 meV in the second, and that gain is counted. One that runs out of steps may have up to 50 meV left. The size correction (after Kumagai and Oba) uses a static permittivity of 10.0 to 13.0 by axis, from our DFT code's perturbation theory with r²SCAN. That functional gives this crystal next to no gap, so the permittivity is a rough one, from a coarse k-mesh that avoids the points of high symmetry, and with the response to a field in HSE06.", "The values leave out spin–orbit coupling.", "The remaining notes are on the crystal's structure and ground state.", "r²SCAN+rVV10 puts Cu's and Ag's filled d levels too high, so such a compound's gap is typically 0.6 to 1.1 eV too narrow, and can close."], "caution": "Some of these results are doubtful; see the notes after them.", "values": {"host_band_gap_eV": 0.11, "stable_charges": [1, 0], "transition_levels": [{"charges": "+1/0", "above_valence_band_eV": 0.05, "below_conduction_band_eV": 0.06, "kind": "shallow donor"}], "formation_energy_with_fermi_level_at_valence_band_top_eV": {"+1": 0.97, "0": 1.02}, "formation_energy_with_fermi_level_in_mid_gap_eV": 1.02, "growth_for_these_energies": {"favours_the_defect": "most", "chemical_potentials_from_elements_at_0_K_eV": {"Sr": -4.63, "Ag": -0.1}, "in_equilibrium_with": ["the phases into which the crystal would decompose, in its place", "solid Ag₈SnSe₆ from the Materials Project", "solid AgSnSe₂ from the Materials Project", "solid Sr₂SnSe₅ from the Materials Project"]}}, "structure": {"cell": {"a": 4.216, "b": 12.638, "c": 6.156}, "sites": [["Ag", "4d", 0, 0.3357, 0], ["Sn", "2a", 0, 0, 0.0338], ["Se", "2b", 0, 0.5, 0.2707], ["Se", "4d", 0, 0.1679, 0.2512]], "relaxed_in": "r²SCAN+rVV10", "starting_structure": "a calculated one from the Open Quantum Materials Database"}, "ground_state": {"method": "r²SCAN+rVV10", "program": "our DFT code", "energy_above_hull_meV_per_atom": 34, "magnetic_order": "none"}, "notes_on_the_results": {"notes": ["Aligned by the mean electrostatic potential, HSE06's valence-band top lies 0.35 eV below r²SCAN+rVV10's, and its conduction-band bottom 0.19 eV below r²SCAN+rVV10's, whose bands overlap by 0.05 eV with the supercell's settings. Since its bands meet or nearly do, r²SCAN+rVV10's edges needn't be the same states as HSE06's, so whatever rests on them is rough. Unless it is said below, a deep level stays put while those edges move, so its depth changes by that edge's shift.", "The level (+1/0) is shallow: no deeper state of its electron was found by a search that began in PBEsol, and a hydrogen-like model with a calculated band mass of 0.54 free-electron masses binds it by roughly 0.06 eV.", "At a charge of +1, it has 4 Se at 2.93 to 2.99 Å, where Ag had 4 Se at 2.61 to 2.66 Å.", "These energies put the crystal 34 meV per atom above its competing phases of other formulas, so it is taken as level with them, which narrows the chemical potentials' range or fixes them.", "With the Fermi level at the valence-band top, the formation energy is 1.99 eV at a charge of −1. By these runs that charge is never stable, and in a larger cell the defect may not keep it.", "The level (+1/0) lies so near the valence-band top that the charge +1 may not be stable. With so narrow a gap in r²SCAN the bands are far from parabolic, so the band mass is rough, and so is a shallow level's depth. Only the nearest neighbours are listed, so longer bonds may be left out.", "The remaining notes are on the crystal's structure and ground state.", "Another structure of this formula, one built by analogy in space group Cc, lies 16 meV per atom below the crystal."]}, "run_times": {"this_property": ["Our DFT code, r²SCAN single point, 2 runs (6 atoms): 8 s (72 k-points) and 24 s (540 k-points) on 4 vCPUs (AMD EPYC).", "Our DFT code, r²SCAN single point with band energies, 2 runs (6 atoms, 320 k-points): 13 s (bands at 210 k-points) and 27 s (bands at 711 k-points) on 16 vCPUs (AMD EPYC).", "Our DFT code, r²SCAN single point with band energies, 3 runs (6 atoms): from 12 s (135 k-points, bands at 4 k-points) to 23 s (320 k-points, bands at 36 k-points) on 4 vCPUs (AMD EPYC), summing to 56 s.", "Our DFT code, HSE06 single point with band energies, 3 runs (6 atoms, 135 k-points): from 2.1 min (bands at 5 k-points) to 2.4 min (bands at 7 k-points) on 16 vCPUs (AMD EPYC), summing to 6.8 min.", "Our DFT code, HSE06 single point (6 atoms, 135 k-points): 65 s on 16 vCPUs (AMD EPYC).", "Our DFT code, r²SCAN DFPT permittivity and Born charges with their ground state, stopped by an error (6 atoms, 48 k-points): 80 s on 16 vCPUs (AMD EPYC).", "Our DFT code, HSE06 DFPT permittivity and Born charges with their ground state (6 atoms, 48 k-points): 24 min on 16 vCPUs (AMD EPYC).", "Our DFT code, r²SCAN DFPT Γ-point phonons with their ground state (6 atoms, 48 k-points): 8.5 min on 4 vCPUs (AMD EPYC).", "pydefect, finite-size charge corrections, 15 runs: 2 to 3 s each on 4 vCPUs, summing to 40 s.", "Its runs, timed or not, include those on the perfect crystal, and any on an element, but not those behind its hull of competing phases."]}}